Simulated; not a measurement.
{"formula": "NaAgInCl6", "space_group": "P312", "property": "band gap", "method": {"name": "HSE06, without phonons or spin–orbit coupling", "program": "The DFT code, with its own PAW data", "known_error": "We have no test on such magnets, and in our tests on 44 magnetic insulators of 3d metals HSE06 missed the measured gap by 0.7 eV on average."}, "notes": ["HSE06 with spin–orbit coupling isn't set up here for magnets.", "Spin–orbit coupling, which is left out, may change this gap.", "The remaining notes are on the crystal's structure and ground state.", "Without a U, r²SCAN+rVV10 can turn an insulating oxide or halide with moments into a metal.", "r²SCAN+rVV10 can give a metal moments that are too large, or that the real one lacks, and can choose the wrong order."], "caution": "The crystal's structure or ground state is in some doubt; see the notes after the results.", "structure": {"cell": {"a": 6.527, "c": 5.975}, "sites": [["Na", "1a", 0, 0, 0], ["Ag", "1d", "1/3", "2/3", 0.5], ["In", "1f", "2/3", "1/3", 0.5], ["Cl", "6l", 0.3589, 0.0077, 0.2576]], "relaxed_in": "r²SCAN+rVV10", "starting_structure": "a calculated one from the Alexandria database"}, "values": {"band_gap_eV": 0.44, "gap_type": null, "least_direct_gap_eV": null, "band_gap_with_spin_orbit_eV": null, "sizes_of_the_largest_moments_within_atomic_spheres_μB": {"Ag": 0.43}}, "ground_state": {"method": "r²SCAN+rVV10", "program": "dft", "energy_above_hull_meV_per_atom": 33, "band_gap_eV": 0.0, "magnetic_order": "ferromagnetic"}, "notes_on_the_results": {"notes": ["By itself the majority spin has a gap of 4.36 eV, and the minority spin one of 0.44.", "The band edges were sought over the whole zone, but the least direct gap wasn't.", "HSE06's state is the lowest that the DFT code found in a search among other orbitals, spin states and valences, in the ground state's cell and magnetic order.", "It lies 17 meV per atom below the state that HSE06 reaches without a search, which has no gap.", "Its orbitals appear to be complex ones, which carry currents even without spin–orbit coupling, since the DFT code gave up the symmetry between k and −k for them.", "Exact exchange can favour those in a structure that is held symmetric, whereas a distortion might favour real orbitals, with another gap.", "The search can miss a lower state, and doesn't try orders of the charges or orbitals that need a larger cell.", "The gap is from a k-mesh of 80 points, and changes by under 1% on one of 252.", "The remaining notes are on the crystal's structure and ground state.", "The Ag ions lie on a symmetry axis and, by a rough count from the net moment, may have their d level partly filled. Uniform strains that split it led to no clearly lower state, but no run started from a Jahn–Teller distortion that alternates from ion to ion. So r²SCAN+rVV10 could have missed a gap that needs such a distortion, or an order of the orbitals or charges."]}, "run_times": {"this_property": ["HSE06 single point (9 atoms, 80 k-points, spin-polarised): 46 s on 16 vCPUs (Intel Xeon).", "HSE06 search for a lower state of the electrons (9 atoms, 80 k-points, spin-polarised): 9.2 min on 16 vCPUs (Intel Xeon).", "HSE06 single point with a search for the band edges (9 atoms, 80 k-points, spin-polarised): 5.4 min on 16 vCPUs (Intel Xeon).", "HSE06 single point with a search for the band edges, on a denser k-mesh (9 atoms, 252 k-points, spin-polarised): 7.3 min on 16 vCPUs (Intel Xeon).", "Together these used 6.0 vCPU-hours."]}}